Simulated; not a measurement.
{"formula": "Sr2InRhO5", "space_group": "Cmc2_1", "property": "Bader charges", "method": {"name": "r²SCAN, with Bader's analysis of the density", "program": "our DFT code", "known_error": "In our tests on over 100 crystals, our DFT code's and VASP's mean charges of an element differed by 0.01 e in the median, and by about 0.3 e at most, in perchlorates, where our DFT code's match a calculation with all the electrons."}, "notes": ["Sites are numbered by element in the order of the structure's list, and are given only where an element's atoms differ by 0.05 e or more.", "A Bader charge is not an oxidation state: in a salt it's usually smaller, and in an alloy it also counts how the atoms share the space.", "Our own script averages the atoms' charges, and gives any maximum of the density on a bond between two like atoms of a non-metal or metalloid to those atoms.", "The remaining notes are on the crystal's structure and ground state.", "The gap of an oxide of Zn, Cd, In or tetravalent Sn in r²SCAN is often half the real one."], "values": {"mean_charges_e": {"Sr": 1.59, "In": 1.82, "Rh": 1.22, "O": -1.24}, "charges_of_unlike_sites_e": {"O1": -1.2, "O2": -1.16, "O3": -1.14, "O4": -1.33, "O5": -1.38}, "mean_basin_volumes_Å3": {"Sr": 16.1, "In": 13.0, "Rh": 13.3, "O": 13.4}}, "structure": {"cell": {"a": 3.384, "b": 13.609, "c": 10.876}, "sites": [["Sr", "4a", 0, 0.0995, 0], ["Sr", "4a", 0, 0.1437, 0.3722], ["In", "4a", 0, 0.4598, 0.2123], ["Rh", "4a", 0, 0.2239, 0.6383], ["O", "4a", 0, 0.0739, 0.6096], ["O", "4a", 0, 0.2732, 0.0191], ["O", "4a", 0, 0.2999, 0.253], ["O", "4a", 0, 0.3795, 0.6714], ["O", "4a", 0, 0.5009, 0.3915]], "relaxed_in": "r²SCAN", "starting_structure": "a calculated one from the Alexandria database"}, "ground_state": {"method": "r²SCAN", "program": "our DFT code", "energy_above_hull_meV_per_atom": 114, "magnetic_order": "none"}, "run_times": {"this_property": ["Our DFT code, r²SCAN single point with Bader charges (18 atoms, 180 k-points): 49 s on 4 vCPUs (AMD EPYC)."]}}